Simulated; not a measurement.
{"formula": "Ag5Zn2Al4", "space_group": "C2/m", "property": "electric field gradients and quadrupole couplings", "method": {"name": "r²SCAN", "program": "dft", "known_error": "In our tests on 74 crystals, 83 quadrupole couplings of various elements lay typically 10% from the measured ones, and within 25% four times in five, though small ones can be far off."}, "notes": ["The gradients are for atoms at rest. Vzz is the tensor's principal value of largest size. A coupling is the size of eQVzz/h, for the isotope's tabulated quadrupole moment Q (Stone, IAEA, INDC(NDS)-0833, 2021). A site's number counts its element's sites in the structure's order."], "caution": "Some of these results are doubtful; see the notes after them.", "structure": {"cell": {"a": 18.57, "b": 2.998, "c": 6.551, "beta": 94.18}, "sites": [["Ag", "2a", 0, 0, 0], ["Ag", "4i", 0.3175, 0, 0.5192], ["Ag", "4i", 0.3658, 0, 0.9714], ["Zn", "4i", 0.0832, 0, 0.6768], ["Al", "4i", 0.2279, 0, 0.8251], ["Al", "4i", 0.4568, 0, 0.6662]], "relaxed_in": "r²SCAN", "starting_structure": "a calculated one from the Alexandria database"}, "values": {"sites": {"Ag1": {"Vzz_1e21_V_per_m2": 2.87, "asymmetry": 0.6}, "Ag2": {"Vzz_1e21_V_per_m2": -1.73, "asymmetry": 0.01}, "Ag3": {"Vzz_1e21_V_per_m2": -3.18, "asymmetry": 0.7}, "Zn": {"Vzz_1e21_V_per_m2": -2.53, "asymmetry": 0.99, "isotope": "67Zn", "quadrupole_coupling_size_MHz": 7.45, "highest_NQR_line_MHz": 1.97}, "Al1": {"Vzz_1e21_V_per_m2": 1.49, "asymmetry": 0.21, "Vzz_axis": "along b", "isotope": "27Al", "quadrupole_coupling_size_MHz": 5.28, "highest_NQR_line_MHz": 1.57}, "Al2": {"Vzz_1e21_V_per_m2": 1.35, "asymmetry": 0.86, "Vzz_axis": "along b (towards a neighbouring Al)", "isotope": "27Al", "quadrupole_coupling_size_MHz": 4.78, "highest_NQR_line_MHz": 1.29}}}, "ground_state": {"method": "r²SCAN", "program": "dft", "energy_above_hull_meV_per_atom": 36, "magnetic_order": "none"}, "notes_on_the_results": {"notes": ["At Al2, a coarser mesh of k-points changes the gradient by 6%.", "By Löwdin's projections, Al1's p orbital along the axis of Vzz holds 0.73 electrons, and the two across it 0.95 each on average; Al2's p orbital along the axis of Vzz holds 0.80 electrons, and the two across it 0.99 each on average. These counts move charge from anions to cations, so they compare only between sites with like neighbours, and to about 0.03 electron. In our tests such counts followed large changes of a gradient, but not always those of about 10%.", "At Ag1, Ag2, Ag3 and Zn, a coarser mesh of k-points may change the gradient by up to a quarter, or by 0.04 × 10²¹ V/m² where it is small.", "Where the asymmetry is near 1, Vzz's sign and axis say little."]}, "run_times": {"this_property": ["r²SCAN single point with electric field gradients, 2 runs (11 atoms): 11 s (560 k-points) and 18 s (1,152 k-points) on 16 vCPUs (AMD EPYC).", "r²SCAN single point (11 atoms, 560 k-points): 18 s on 16 vCPUs (AMD EPYC).", "Together these used 13 vCPU-minutes."]}}